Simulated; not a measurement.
{"formula": "Y3Au8Al3", "space_group": "C2/m", "property": "relaxed structure and formation energy", "method": {"name": "r²SCAN", "program": "our DFT code", "known_error": "On alloys and other crystals with few anions or none in our tests, it missed measured formation enthalpies by 0.05 eV per atom and volumes by 1.5% on average. Its competing phases and elements may have used any of our builds. Put on one zero, their energies agreed within 0.13 meV per atom in nine of ten, but about one magnetic run in fifty ended in another state."}, "notes": ["A learned potential took the relaxation's first steps, and DFT finished it. No distortion of lower symmetry was looked for, except any that an order of spins or orbitals brings, so the crystal may be unstable against one.", "The values with spin–orbit coupling rest on a further run, with no atom moved. All the others leave it out. In our tests on six compounds, our DFT code and VASP differed by 0.01 eV per atom on average in the coupling's effect on the formation energy.", "The hull is built from a list of measured and predicted phases of these elements, in the same method. Most of those were relaxed by a learned potential and then loosely by DFT, which in a few left the potential's cell as it was.", "In our tests the cohesive energies of 22 transition metals missed by 0.4 eV per atom on average, and a compound carries its elements' errors in proportion.", "The states at the Fermi level are averaged over about 0.1 eV.", "A label such as Y1 counts that element's sites, in the structure's order.", "The formation energy is relative to hcp Y (ferromagnetic in r²SCAN, unlike the real metal; the moments lower that metal by about 40 meV per Y atom), fcc Au and fcc Al.", "Our list of phases has no other structure of this formula, so none was compared."], "values": {"formation_energy_eV_per_atom": -0.766, "energy_above_hull_meV_per_atom": 5, "cohesive_energy_eV_per_atom": 4.37, "band_gap_eV": 0.0, "states_at_fermi_level_per_eV_per_atom": 0.4, "unenhanced_sommerfeld_coefficient_mJ_per_K2_per_mol_of_atoms": 0.94, "density_g_per_cm3": 11.67, "volume_Å3_per_atom": 19.55, "magnetic_order": "none", "formation_energy_with_spin_orbit_eV_per_atom": -0.795, "band_gap_with_spin_orbit_eV": 0.0, "states_at_fermi_level_with_spin_orbit_per_eV_per_atom": 0.39, "dimensions_of_bonding": 3, "is_polar": false, "nearest_neighbours_Å": {"Au–Al": 2.46, "Y–Au": 3.02}, "neighbours": {"Y1": "8 Au (2 at 3.09, 4 at 3.19 and 2 at 3.20 Å) and 4 Al at 3.54 Å", "Y2": "11 Au at 3.02 to 3.44 Å and 3 Al (1 at 3.25 and 2 at 3.27 Å)", "Au1": "1 Al at 2.58 Å, 5 Au (2 at 2.79, 2 at 2.97 and 1 at 3.10 Å) and 4 Y (2 at 3.02, 1 at 3.09 and 1 at 3.25 Å)", "Au2": "4 Al (2 at 2.57, 1 at 2.61 and 1 at 2.66 Å), 2 Au at 2.92 Å and 4 Y (1 at 3.20, 2 at 3.23 and 1 at 3.44 Å)", "Au3": "1 Al at 2.46 Å, 4 Au (2 at 2.79, 1 at 2.91 and 1 at 3.10 Å) and 5 Y (2 at 3.10, 2 at 3.19 and 1 at 3.35 Å)", "Au4": "3 Al (1 at 2.63 and 2 at 2.72 Å), 6 Au at 2.91 to 2.98 Å and 2 Y at 3.15 and 3.18 Å", "Al1": "8 Au (2 at 2.58, 2 at 2.66 and 4 at 2.72 Å) [distorted cube]", "Al2": "5 Au at 2.46 to 2.63 Å, 5 Y (1 at 3.25, 2 at 3.27 and 2 at 3.54 Å) and 2 Al at 3.53 Å"}, "shortest_distances_of_other_pairs_Å": {"Y–Y": 3.95}, "lowest_mixture_of_other_formulas": [{"formula": "Y2Au6Al3", "space_group": "R-3c", "share_of_atoms": 0.786, "formation_energy_eV_per_atom": -0.73, "structure_is_by_analogy": true}, {"formula": "YAu2", "space_group": "I4/mmm", "share_of_atoms": 0.214, "formation_energy_eV_per_atom": -0.919, "structure_is_from": "the Materials Project"}], "energy_above_that_mixture_meV_per_atom": 5}, "structure": {"cell": {"a": 16.08, "b": 4.562, "c": 8.918, "beta": 123.18}, "sites": [["Y", "2a", 0, 0, 0], ["Y", "4i", 0.2931, 0, 0.2703], ["Au", "4i", 0.1293, 0, 0.8413], ["Au", "4i", 0.1402, 0, 0.4288], ["Au", "4i", 0.3505, 0, 0.9616], ["Au", "4i", 0.492, 0, 0.6588], ["Al", "2c", 0, 0, 0.5], ["Al", "4i", 0.3313, 0, 0.6683]], "relaxed_in": "r²SCAN", "before_relaxation": {"source": "a calculated one from the Alexandria database", "space_group": "C2/m", "cell": {"a": 16.099, "b": 4.61, "c": 8.949, "beta": 122.51}, "sites": [["Y", "2a", 0, 0, 0], ["Y", "4i", 0.2917, 0, 0.2721], ["Au", "4i", 0.1312, 0, 0.8392], ["Au", "4i", 0.1424, 0, 0.431], ["Au", "4i", 0.351, 0, 0.9637], ["Au", "4i", 0.4927, 0, 0.6597], ["Al", "2c", 0, 0, 0.5], ["Al", "4i", 0.3331, 0, 0.6718]]}}, "notes_on_the_results": {"notes": ["The relaxed crystal is itself among the listed phases, one from Alexandria.", "No lower state came from starting with parallel or opposed spins."]}, "run_times": {"relaxation_and_ground_state": ["The learned potential PET-MAD, first guess at the structure, which DFT may not use (14 atoms): 10 s on 4 vCPUs (Intel Xeon).", "Our DFT code, r²SCAN single point, 4 runs (14 atoms): from 16 s (135 k-points, light settings) to 20 s (144 k-points, light settings) on 4 vCPUs (AMD EPYC), summing to 76 s.", "Our DFT code, r²SCAN single point, 10 runs: from 7 s (14 atoms, 160 k-points, light settings) to 49 s (28 atoms, 72 k-points, spin-polarised, light settings) on 16 vCPUs (AMD EPYC), summing to 3.4 min.", "Our DFT code, r²SCAN relaxation (14 atoms, 135 k-points, 5 steps): 15 s on 16 vCPUs (AMD EPYC).", "Our DFT code, r²SCAN single point with band energies (14 atoms, 189 k-points, bands at 214 k-points): 24 s on 16 vCPUs (AMD EPYC).", "Our DFT code, r²SCAN single point with density of states (14 atoms, 108 k-points, 864-point k-mesh for the density of states): 26 s on 16 vCPUs (AMD EPYC).", "Our DFT code, r²SCAN+SOC single point with density of states (14 atoms, 108 k-points, 864-point k-mesh for the density of states): 62 s on 16 vCPUs (AMD EPYC).", "Together these used 93 vCPU-minutes."]}}